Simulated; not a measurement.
{"formula": "AlSCl7", "space_group": "Pc", "property": "refractive index and optical absorption", "method": {"name": "r²SCAN+rVV10 by independent particles, moved to HSE06's gap, without excitons, local fields, phonons or spin–orbit coupling", "program": "dft", "known_error": "In our tests on three crystals of molecules or rare-gas atoms the refractive index was 6 to 9% too high, partly because their relaxed cells are denser than the measured ones."}, "notes": ["Local fields, which are strong in a molecule or a molecular ion, would lower the index most along its bonds, and can halve the birefringence.", "The onsets rest on HSE06's gap, which is too narrow in such crystals, and leave out excitons, which lower a real edge and so take back much of that error, or reverse it. In our two tests, that gap lay 0.3 and 0.4 eV above the measured edge of absorption.", "Coordinates of k are in the reciprocal axes of the conventional cell.", "The remaining notes are on the crystal's structure and ground state.", "In a crystal of molecules, the gap in r²SCAN+rVV10 was typically 35 to 45% narrower than by G₀W₀ in our tests."], "structure": {"cell": {"a": 6.55, "b": 6.236, "c": 12.292, "beta": 102.38}, "sites": [["Al", "2a", 0, 0.0054, 0], ["S", "2a", 0.3429, 0.4179, 0.1602], ["Cl", "2a", 0.2744, 0.3763, 0.7729], ["Cl", "2a", 0.3106, 0.0788, 0.9778], ["Cl", "2a", 0.5152, 0.1991, 0.2594], ["Cl", "2a", 0.565, 0.426, 0.6005], ["Cl", "2a", 0.7739, 0.1606, 0.8736], ["Cl", "2a", 0.9739, 0.1225, 0.1609], ["Cl", "2a", 0.9635, 0.3364, 0.4913]], "relaxed_in": "r²SCAN+rVV10", "starting_structure": "a calculated one from the Materials Project"}, "values": {"refractive_index_at_long_wavelengths": 1.84, "electronic_permittivity": 3.38, "refractive_index_at_589_nm": 1.9, "refractive_index_at_589_nm_by_polarisation": {"at 51° from a": 1.83, "at 38° from c": 1.93, "along b": 1.95}, "birefringence_at_long_wavelengths": 0.103, "birefringence_at_589_nm": 0.118, "abbe_number": 18, "onset_of_direct_absorption_at_1_per_μm_eV": 4.09, "onset_above_band_gap_eV": 0.02, "onset_of_direct_absorption_at_10_per_μm_eV": 4.23, "direct_absorption_at_589_nm_per_μm": 0, "efficiency_of_an_ideal_solar_cell_0.5_μm_thick_by_direct_absorption_percent": 0.0}, "ground_state": {"method": "r²SCAN+rVV10", "program": "dft", "energy_above_hull_meV_per_atom": 0, "magnetic_order": "none"}, "notes_on_the_results": {"notes": ["Every transition is moved up by 0.96 eV, which makes the least direct gap 4.09 eV, as in HSE06. The band gap in HSE06 is 4.07 eV, and without phonons nothing is absorbed between the two.", "The transition across r²SCAN+rVV10's least direct gap, at the zone-boundary point k = (0.5, 0.5, 0), is weak: its Kane energy 2|p|²/m is 0.14 eV, as a mean over polarisations. The first transition at that point whose mean Kane energy is 1 eV or more lies 1.10 eV higher.", "The polarisations' onsets lie close together: their spread, from where one reaches 1 per μm to where all do, is 0.02 eV.", "Up to 11 eV, the mean ε₂, smoothed by 0.1 eV, has peaks of 5.2 at 4.8 eV, 2.3 at 6.1 eV and 1.6 at 7.5 eV."]}, "run_times": {"this_property": ["HSE06 single point with band energies (18 atoms, 12 k-points, bands at 9 k-points): 25 s on 16 vCPUs (Intel Xeon).", "r²SCAN+rVV10 single point with independent-particle optics (18 atoms, 36 k-points, 18-point k-mesh for the optics, 146 bands, k·p interpolation between the k-points): 56 s on 4 vCPUs (AMD EPYC).", "r²SCAN+rVV10 single point with independent-particle optics (18 atoms, 36 k-points, 1 k-point for the optics, 38 empty bands): 17 s on 16 vCPUs (AMD EPYC).", "Together these used 15 vCPU-minutes."]}}